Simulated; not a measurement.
{"formula": "LaPtSb", "space_group": "P6_3/mmc", "property": "Bader charges", "method": {"name": "r²SCAN+rVV10, with Bader's analysis of the density", "program": "our DFT code", "known_error": "In our tests on over 100 crystals, our DFT code's and VASP's mean charges of an element differed by 0.01 e in the median, and by about 0.3 e at most, in perchlorates, where our DFT code's match a calculation with all the electrons."}, "notes": ["A Bader charge is not an oxidation state: in a salt it's usually smaller, and in an alloy it also counts how the atoms share the space.", "Our own script averages the atoms' charges, and gives any maximum of the density on a bond between two like atoms of a non-metal or metalloid to those atoms.", "Electrons between the atoms, as in an electride, count as an atom's unless the density has a maximum there.", "The values leave out spin–orbit coupling."], "structure": {"cell": {"a": 4.573, "c": 16.656}, "sites": [["La", "2a", 0, 0, 0], ["La", "2b", 0, 0, 0.25], ["Pt", "4f", "1/3", "2/3", 0.1324], ["Sb", "4f", "1/3", "2/3", 0.6202]], "relaxed_in": "r²SCAN+rVV10", "starting_structure": "a calculated one from the Alexandria database"}, "values": {"mean_charges_e": {"La": 1.65, "Pt": -1.25, "Sb": -0.41}, "mean_basin_volumes_Å3": {"La": 21.8, "Pt": 26.7, "Sb": 26.9}}, "ground_state": {"method": "r²SCAN+rVV10", "program": "our DFT code", "energy_above_hull_meV_per_atom": 0, "magnetic_order": "none"}, "run_times": {"this_property": ["Our DFT code, r²SCAN+rVV10 single point with Bader charges (12 atoms, 363 k-points): 65 s on 4 vCPUs (Intel Xeon)."]}}